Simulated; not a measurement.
{"material": "amorphous SiO₂/largely crystalline HfO₂ with an oxide layer of 50% Ag and 50% Ge", "family": "dipole layers between amorphous silica and largely crystalline hafnia", "design": {"dopant": "Ag", "codopant": "Ge", "share": 50}, "added_cations_1e14_per_cm2": {"Ag": 3.63, "Ge": 3.63}, "method": "Learned potentials made this structure. NEP89 quenched the two films, and PET-MAD relaxed them, and then, with every mass set to 25 u, melted the middle of the stack at 5000 K, held it at 3200 K for 4.5 ps, cooled it to 1400 K in 9 ps and then to 100 K, and relaxed it. r²SCAN at 500 eV (PAW, Γ point, dipole correction) then relaxed it for up to 12 steps, towards 0.12 eV/Å. Atoms tagged 0 stayed where the potentials put them, and those tagged 2 moved as one body. The undoped stacks' and crystalline oxides' values were calculated beforehand in the DFT code, with the same PAW files. A threshold shift is the vacuum step of a blank, which is the same stack with a layer of HfO₂, less this stack's.", "check_against_measurements": "This method missed its check: for six elements, differences between mean shifts were 0.32 V off, where 0.25 was allowed and predicting no change gives 0.44. That supports a large change's direction, and not its size. The other quantities are unchecked. No measured shift was compared for Ag. No measured shift was compared for Ge.", "limits": "There is no silicon channel, gate metal or fixed charge, and the layer was put at the interface by hand. The potentials have no explicit long-range electrostatics. PET-MAD's energies favour large dipoles more than r²SCAN's do, so it probably exaggerates differences between layers. The slab's free faces can set its gap. The melt's height is fixed by an assumed volume for each oxide, which the added thickness mostly repeats.", "note": "This is one small glass. Its step scatters from glass to glass by 0.6 to 1.2 V, depending on the layer, so only the mean of many is a prediction. A state's shares are as the DFT code divides it among the atoms, and another division would give other shares.", "zero_of_the_shifts": "The blank only adds HfO₂ to HfO₂, which should shift nothing, yet its vacuum step lies 0.26 ± 0.05 V from that of the stack with no layer, for an unknown cause. So the zero of these shifts is unsure by about that much, and those from the blank were mostly more negative than the measured ones.", "threshold_shift_of_all_cells_V": {"mean": -0.768, "standard_error": 0.079, "cells": 123, "mean_from_the_stack_with_no_layer": -0.512}, "r2SCAN": {"vacuum_step_hafnia_less_silica_eV": -1.131, "slab_gap_eV": 2.934, "highest_filled_state_shares": {"O": 0.41, "Si": 0.01, "Hf": 0.0, "Ge": 0.01, "Ag": 0.56}, "lowest_empty_state_shares": {"O": 0.53, "Si": 0.07, "Hf": 0.04, "Ge": 0.06, "Ag": 0.29}, "threshold_shift_V": -0.872, "largest_force_left_eV_per_angstrom": 0.073, "dopants": {"Ag": {"effective_coordination_number": 3.69, "oxygen_bond_angstrom": 2.353, "share_of_its_oxygens_on_Si": 0.67, "share_of_its_oxygens_on_Hf": 0.27}, "Ge": {"effective_coordination_number": 3.98, "oxygen_bond_angstrom": 1.749, "share_of_its_oxygens_on_Si": 0.4, "share_of_its_oxygens_on_Hf": 0.47}}, "Si_O_Si_bridges": 45, "oxygens_on_one_Si": 7, "O_O_bonds": 0}, "structure_from_the_learned_potentials": {"cell_angstrom": [10.5, 10.5, 30.0], "elements": "O O Si O Si Si Si O O O O Si O O O O O O O Si O Si O Si O Si Si O O Si O Si O O O O O Si O O Si O Si Si O O Si O O O O Si Si O O O Si O Si O O O O O O O O Si O Si Si O Hf O O Hf O Hf O O Hf O Hf O O O O O Hf Hf O O Hf O O O O Hf O O Hf O O O O O O O Hf Hf O O O O Hf O Hf O Hf Hf O O Hf Hf Hf O O Hf O O Hf O Hf O O O O Hf O Hf O O O O Ge O Ag O O O O Ag O Ag Ge O O O Ge Ge Ag O", "tags": "011100011011011010010101011011011011110001000101111110110001100010011101221111111222212112211211212112111122122121222221122211212222211122112121111111111111111111", "positions_angstrom": [[1.367, 3.552, 9.503], [1.2, 4.95, 11.755], [6.886, 4.887, 10.01], [5.475, 4.705, 13.167], [2.68, 0.043, 7.708], [1.785, 3.06, 8.007], [7.221, 2.867, 6.392], [6.172, 9.173, 14.708], [8.985, 9.168, 11.451], [1.906, 1.447, 7.94], [6.406, 9.477, 11.967], [5.565, 8.94, 13.273], [5.672, 4.278, 9.095], [2.181, 8.865, 14.497], [5.373, 7.32, 13.097], [3.459, 10.0, 9.054], [3.812, 2.726, 13.743], [0.466, 3.497, 7.082], [2.461, 7.602, 9.034], [0.772, 1.637, 12.61], [6.526, 1.433, 5.991], [2.685, 8.555, 12.752], [8.234, 2.994, 7.744], [7.627, 9.974, 11.038], [9.153, 5.465, 7.014], [6.202, 6.052, 12.595], [9.167, 3.058, 14.159], [6.089, 9.77, 7.225], [7.76, 1.073, 11.228], [7.228, 2.44, 11.859], [8.081, 5.749, 9.332], [0.049, 9.624, 11.288], [1.939, 2.282, 11.7], [5.876, 3.805, 6.605], [1.353, 0.848, 13.876], [1.209, 9.077, 12.232], [6.152, 5.944, 10.989], [2.017, 3.768, 11.019], [10.291, 7.312, 8.327], [7.688, 7.738, 7.802], [4.943, 3.433, 7.915], [10.339, 2.862, 13.071], [8.811, 6.591, 8.135], [9.366, 3.856, 6.862], [3.839, 0.305, 6.56], [3.531, 8.485, 11.157], [5.399, 0.698, 6.957], [3.618, 4.028, 11.325], [10.363, 6.488, 13.499], [6.489, 9.517, 18.866], [4.034, 9.549, 13.154], [1.333, 5.857, 13.128], [8.92, 6.13, 14.166], [5.242, 8.067, 9.015], [7.573, 3.707, 10.91], [1.863, 4.898, 14.307], [3.756, 8.474, 9.586], [8.5, 3.417, 5.472], [6.584, 8.789, 8.392], [5.584, 2.371, 11.916], [2.501, 6.937, 12.894], [1.533, 9.385, 7.411], [3.312, 3.668, 7.705], [7.314, 9.8, 9.441], [7.798, 2.594, 13.385], [0.505, 9.265, 9.804], [5.182, 1.82, 8.147], [1.961, 10.364, 15.029], [9.004, 4.577, 14.639], [4.568, 3.505, 12.566], [1.046, 8.33, 8.59], [10.462, 0.708, 11.585], [8.391, 9.644, 22.994], [4.893, 0.58, 24.521], [8.295, 6.864, 20.83], [1.503, 0.16, 19.117], [1.428, 9.09, 20.751], [4.707, 5.568, 18.452], [8.089, 7.464, 18.512], [4.923, 9.388, 20.87], [10.19, 2.701, 20.415], [10.138, 5.512, 22.712], [1.386, 4.393, 22.997], [3.141, 0.256, 22.709], [3.139, 5.503, 22.703], [8.33, 5.194, 17.294], [10.141, 0.261, 22.701], [6.509, 4.599, 19.065], [1.39, 5.168, 18.924], [6.64, 6.979, 24.094], [1.388, 0.578, 24.522], [2.806, 6.624, 19.135], [4.883, 0.326, 19.281], [1.386, 3.02, 24.472], [3.231, 4.126, 18.809], [8.508, 1.641, 20.309], [4.885, 3.022, 24.476], [8.599, 5.443, 19.318], [3.138, 2.978, 22.515], [3.799, 5.552, 16.532], [6.546, 2.982, 20.368], [8.388, 5.832, 24.528], [3.192, 1.416, 18.851], [1.455, 4.089, 20.819], [0.02, 6.549, 19.522], [1.339, 1.456, 20.62], [10.139, 8.235, 22.515], [6.639, 8.233, 22.511], [6.737, 8.071, 20.334], [10.14, 6.982, 24.1], [4.89, 5.83, 24.517], [5.112, 6.96, 19.943], [10.141, 2.985, 22.514], [10.087, 4.074, 19.002], [3.141, 6.977, 24.09], [3.14, 8.229, 22.506], [10.141, 1.728, 24.095], [6.641, 0.26, 22.704], [6.641, 1.726, 24.099], [3.204, 2.834, 20.394], [8.36, 4.09, 20.89], [8.391, 0.578, 24.522], [1.39, 9.643, 22.993], [3.14, 1.726, 24.1], [9.964, 8.22, 20.4], [4.827, 4.101, 20.901], [8.389, 8.274, 24.467], [3.32, 8.104, 20.341], [4.889, 8.271, 24.465], [8.392, 3.02, 24.469], [4.889, 4.388, 22.997], [6.641, 5.508, 22.705], [8.39, 4.395, 22.999], [5.382, 2.31, 16.186], [6.49, 1.567, 18.823], [8.3, 9.462, 20.82], [1.392, 8.272, 24.466], [4.891, 9.642, 22.993], [4.896, 1.616, 20.778], [8.15, 0.169, 18.991], [1.392, 5.831, 24.523], [10.115, 9.7, 19.025], [6.635, 2.981, 22.518], [3.232, 9.444, 18.871], [2.347, 4.752, 15.975], [0.895, 10.466, 16.303], [3.995, 0.614, 11.328], [3.366, 0.496, 15.555], [1.053, 5.253, 16.998], [0.217, 1.625, 18.267], [9.588, 2.21, 15.462], [6.898, 3.705, 16.599], [8.468, 7.125, 15.388], [4.347, 7.735, 15.627], [10.087, 1.101, 16.699], [8.557, 0.35, 17.041], [2.508, 3.012, 16.165], [7.746, 6.18, 13.049], [7.642, 6.767, 16.907], [3.852, 2.179, 15.434], [6.52, 0.491, 15.754], [5.912, 6.692, 17.099]]}, "structure_after_r2SCAN": {"cell_angstrom": [10.5, 10.5, 30.0], "elements": "O O Si O Si Si Si O O O O Si O O O O O O O Si O Si O Si O Si Si O O Si O Si O O O O O Si O O Si O Si Si O O Si O O O O Si Si O O O Si O Si O O O O O O O O Si O Si Si O Hf O O Hf O Hf O O Hf O Hf O O O O O Hf Hf O O Hf O O O O Hf O O Hf O O O O O O O Hf Hf O O O O Hf O Hf O Hf Hf O O Hf Hf Hf O O Hf O O Hf O Hf O O O O Hf O Hf O O O O Ge O Ag O O O O Ag O Ag Ge O O O Ge Ge Ag O", "tags": "011100011011011010010101011011011011110001000101111110110001100010011101221111111222212112211211212112111122122121222221122211212222211122112121111111111111111111", "positions_angstrom": [[1.367, 3.552, 9.503], [1.101, 5.018, 11.651], [6.877, 4.897, 10.006], [5.411, 4.711, 13.151], [2.68, 0.043, 7.708], [1.785, 3.06, 8.007], [7.221, 2.867, 6.392], [6.205, 9.173, 14.663], [8.962, 9.193, 11.459], [1.906, 1.447, 7.94], [6.353, 9.456, 11.927], [5.54, 8.926, 13.258], [5.672, 4.278, 9.095], [2.111, 8.852, 14.498], [5.313, 7.317, 13.084], [3.459, 10.0, 9.054], [3.743, 2.69, 13.661], [0.466, 3.497, 7.082], [2.461, 7.602, 9.034], [0.694, 1.663, 12.581], [6.526, 1.433, 5.991], [2.651, 8.564, 12.731], [8.234, 2.994, 7.744], [7.593, 9.98, 11.04], [9.153, 5.465, 7.014], [6.133, 6.053, 12.567], [9.07, 3.097, 14.11], [6.089, 9.77, 7.225], [7.707, 1.078, 11.241], [7.164, 2.459, 11.83], [8.081, 5.749, 9.332], [0.024, 9.643, 11.272], [1.877, 2.34, 11.722], [5.876, 3.805, 6.605], [1.24, 0.843, 13.848], [1.186, 9.121, 12.229], [6.098, 5.943, 10.961], [1.962, 3.81, 11.013], [10.291, 7.312, 8.327], [7.688, 7.738, 7.802], [4.943, 3.433, 7.915], [10.226, 2.865, 13.015], [8.811, 6.591, 8.135], [9.366, 3.856, 6.862], [3.839, 0.305, 6.56], [3.509, 8.506, 11.153], [5.399, 0.698, 6.957], [3.555, 4.08, 11.311], [10.286, 6.564, 13.422], [6.177, 9.41, 18.639], [3.998, 9.528, 13.175], [1.234, 5.901, 13.034], [8.853, 6.174, 14.098], [5.242, 8.067, 9.015], [7.569, 3.715, 10.892], [1.734, 4.859, 14.146], [3.756, 8.474, 9.586], [8.5, 3.417, 5.472], [6.584, 8.789, 8.392], [5.522, 2.412, 11.836], [2.436, 6.952, 12.854], [1.533, 9.385, 7.411], [3.312, 3.668, 7.705], [7.314, 9.8, 9.441], [7.685, 2.641, 13.366], [0.505, 9.265, 9.804], [5.182, 1.82, 8.147], [1.829, 10.354, 15.006], [8.975, 4.626, 14.561], [4.509, 3.522, 12.528], [1.046, 8.33, 8.59], [10.444, 0.734, 11.512], [8.086, 9.51, 22.772], [4.588, 0.446, 24.299], [7.988, 6.746, 20.636], [1.224, 0.038, 18.941], [1.132, 8.966, 20.535], [4.441, 5.468, 18.277], [7.883, 7.483, 18.367], [4.627, 9.284, 20.655], [9.909, 2.576, 20.172], [9.834, 5.378, 22.49], [1.082, 4.259, 22.776], [2.836, 0.122, 22.487], [2.834, 5.37, 22.481], [8.067, 5.234, 17.109], [9.836, 0.127, 22.479], [6.235, 4.49, 18.848], [1.102, 5.073, 18.733], [6.336, 6.846, 23.872], [1.084, 0.444, 24.3], [2.525, 6.509, 18.953], [4.588, 0.223, 19.061], [1.082, 2.886, 24.25], [2.951, 4.027, 18.6], [8.223, 1.525, 20.083], [4.581, 2.888, 24.254], [8.322, 5.35, 19.128], [2.834, 2.844, 22.294], [3.611, 5.471, 16.364], [6.265, 2.867, 20.141], [8.083, 5.698, 24.306], [2.896, 1.309, 18.644], [1.156, 3.967, 20.594], [-0.262, 6.44, 19.339], [1.067, 1.332, 20.448], [9.835, 8.101, 22.293], [6.335, 8.099, 22.289], [6.44, 7.975, 20.127], [9.836, 6.848, 23.878], [4.585, 5.696, 24.295], [4.826, 6.862, 19.753], [9.836, 2.851, 22.292], [9.794, 3.988, 18.78], [2.836, 6.843, 23.868], [2.835, 8.095, 22.285], [9.837, 1.594, 23.874], [6.337, 0.127, 22.482], [6.336, 1.592, 23.877], [2.91, 2.717, 20.175], [8.068, 3.967, 20.667], [8.086, 0.444, 24.3], [1.085, 9.509, 22.771], [2.836, 1.593, 23.878], [9.653, 8.116, 20.164], [4.536, 3.991, 20.679], [8.085, 8.14, 24.245], [3.033, 7.995, 20.13], [4.584, 8.137, 24.243], [8.087, 2.886, 24.247], [4.585, 4.255, 22.775], [6.336, 5.374, 22.484], [8.086, 4.261, 22.777], [5.171, 2.365, 16.146], [6.205, 1.455, 18.616], [7.99, 9.361, 20.6], [1.088, 8.138, 24.244], [4.587, 9.509, 22.771], [4.606, 1.507, 20.556], [7.844, 0.055, 18.771], [1.087, 5.697, 24.301], [9.834, 9.619, 18.827], [6.33, 2.848, 22.296], [2.944, 9.322, 18.656], [2.138, 4.711, 15.826], [0.741, 10.45, 16.262], [3.894, 0.64, 11.382], [3.228, 0.489, 15.534], [0.826, 5.236, 16.802], [-0.051, 1.574, 18.167], [9.453, 2.246, 15.414], [6.731, 3.74, 16.351], [8.369, 7.172, 15.3], [4.071, 7.85, 15.661], [9.871, 1.053, 16.587], [8.346, 0.28, 16.846], [2.253, 2.966, 15.986], [7.686, 6.179, 12.976], [7.414, 6.833, 16.754], [3.67, 2.18, 15.36], [6.248, 0.582, 15.529], [5.682, 6.721, 16.958]]}, "run_times": ["melt and quench of 2 cells with the learned potential PET-MAD, 64 runs (162 atoms): 2,078 to 6,622 s each on 4 vCPUs (AMD EPYC, Intel Xeon).", "r²SCAN relaxation, 127 runs (162 atoms): 109 to 910 s each on 16 vCPUs (AMD EPYC, Intel Xeon).", "HSE06 single point, 3 runs (162 atoms): 580 to 706 s each on 16 vCPUs (AMD EPYC)."]}